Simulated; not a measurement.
{"material": "amorphous Ti₇₄Nb₂₀Pb₆ oxide", "nominal_atomic_percent": {"Nb": 6.58, "O": 67.11, "Pb": 1.97, "Ti": 24.34}, "how_its_cells_were_made": "The learned potential PET-MAD-S 1.6 cooled 6 melts of about 99 atoms (starting temperature 2900 to 3200 K) at 65 to 70 K/ps, with its pressure corrected to DFT's, to 45% of their starting temperature, and then to 300 K in a few ps. VASP, in r²SCAN+rVV10 without spin, then relaxed each glass's atoms and volume at 0 K. Springs kept the hot anions from pairing. So fast a quench leaves more disorder than a real glass has, and the composition may really crystallise or unmix.", "cell": "Number 2 of 6. One cell's values scatter about the glass's.", "atoms_in_the_cell": {"Nb": 6, "O": 65, "Pb": 2, "Ti": 24}, "structure": {"method": "A learned potential's quench, last relaxed in r²SCAN+rVV10 by our DFT code.", "cubic_cell_side_angstrom": 10.608, "positions_angstrom": {"Nb": [[9.03, 6.79, 8.68], [8.93, 2.25, 5.95], [4.97, 5.26, 0.91], [5.3, 4.93, 4.3], [5.31, 2.27, 2.74], [0.04, 7.1, 5.31]], "O": [[3.42, 5.44, 4.56], [6.95, 9.18, 5.64], [3.83, 9.54, 1.06], [9.42, 5.15, 9.52], [3.26, 0.2, 9.1], [2.11, 7.52, 5.5], [6.94, 1.23, 2.09], [5.6, 4.8, 9.67], [5.72, 6.62, 7.6], [5.51, 4.28, 6.05], [5.33, 2.95, 8.07], [3.18, 2.65, 10.41], [9.27, 3.45, 4.46], [5.71, 1.05, 4.39], [7.73, 8.26, 7.77], [3.57, 1.51, 6.7], [7.84, 2.73, 9.7], [7.61, 0.14, 9.22], [1.68, 3.26, 5.84], [6.45, 9.02, 0.49], [10.04, 1.5, 2.59], [0.25, 9.69, 2.3], [3.1, 5.28, 0.35], [4.31, 2.92, 4.46], [10.53, 10.6, 8.87], [0.58, 3.96, 0.65], [5.82, 3.41, 0.99], [5.77, 9.11, 3.08], [6.17, 6.49, 4.77], [3.36, 5.04, 7.51], [2.63, 8.82, 3.4], [5.5, 1.11, 10.41], [4.53, 7.19, 10.23], [6.72, 3.65, 3.58], [5.74, 0.58, 7.0], [0.85, 6.42, 3.6], [5.43, 9.27, 8.4], [8.87, 10.27, 0.75], [1.7, 0.33, 0.73], [10.34, 7.9, 7.17], [1.65, 7.76, 0.81], [1.75, 10.21, 6.91], [2.21, 0.66, 4.55], [10.51, 1.1, 5.41], [8.3, 1.05, 4.36], [6.19, 6.46, 1.58], [3.85, 1.48, 2.08], [3.98, 9.35, 5.95], [8.24, 5.95, 7.09], [1.38, 3.25, 8.48], [9.64, 2.63, 7.65], [2.28, 8.28, 8.75], [0.23, 9.1, 4.84], [7.15, 2.54, 6.2], [8.83, 7.17, 4.89], [1.51, 5.7, 9.11], [8.56, 0.44, 7.01], [10.04, 1.9, 10.38], [0.33, 5.55, 6.33], [4.42, 4.27, 2.56], [7.57, 6.98, 9.84], [10.17, 8.05, 9.62], [8.5, 9.48, 3.37], [8.65, 3.79, 1.64], [3.9, 6.88, 2.32]], "Pb": [[9.04, 8.08, 1.49], [2.16, 3.39, 3.57]], "Ti": [[9.42, 3.69, 0.04], [10.45, 0.62, 1.07], [8.38, 2.7, 3.09], [6.87, 10.18, 4.11], [5.08, 8.24, 1.69], [7.11, 10.02, 7.48], [3.5, 0.9, 0.09], [9.96, 10.47, 3.92], [5.08, 4.84, 7.8], [9.17, 1.18, 8.75], [5.27, 2.2, 6.05], [5.97, 7.67, 9.09], [2.53, 6.97, 9.99], [2.35, 9.39, 5.23], [7.03, 0.09, 0.42], [7.37, 7.19, 6.07], [2.07, 9.28, 1.67], [6.06, 2.84, 9.79], [1.93, 4.0, 10.11], [2.6, 6.88, 3.76], [1.7, 1.37, 6.08], [1.61, 4.53, 7.26], [0.64, 9.0, 8.33], [4.04, 10.4, 7.48]]}}, "density": {"method": "The volume that VASP's r²SCAN+rVV10 gave after the learned potential's quench.", "known_error": "It was 4% from the measured density (root mean square) in 45 oxide glasses and dense films.", "g_per_cm3": 4.4}, "thermal_conductivity": {"method": "Calculated by the harmonic theory of Allen and Feldman, in r²SCAN+rVV10 without spin, by our plane-wave PAW DFT code. That relaxed the cell's atoms again at its volume, to 0.003 eV/Å, and found its force constants by perturbation theory, at 500 eV and Γ. They were interpolated to 4×4×4 wavevectors, with the long-ranged forces of the Born charges. A mode's diffusivity sums its couplings to the others by the heat flux, and we gave that sum's delta function a Gaussian's standard deviation of 1.2 meV, which is four spacings of the lower half of the modes. The modes have Bose–Einstein statistics, and the structure is frozen at every temperature. Anharmonicity, the long free paths of sound waves, any electrons' heat and a film's interfaces are left out.", "known_error": "It usually reads low, and it failed its check on films. For about 55 bulk oxide glasses at room temperature, it gave a median 0.8 of the measured value, and 0.65 to 1.1 for eight in ten. About a quarter of those were measured as diffusivities, which we multiplied by our own heat capacities. For 19 oxide and nitride films the median was 0.8 too, but that range was 0.5 to 1.6, and it predicted the changes between one laboratory's films no better than assuming none. In–Zn and In–Ga–Zn oxides read 0.45 to 0.75, and no oxide of Hf or Zr could be checked. Other temperatures are nearly unchecked, and the cold values can be much lower still, as Si₃N₄'s was at 100 K.", "at_300_k_w_per_m_k": 0.95, "along_x_y_and_z_at_300_k_w_per_m_k": [0.974, 0.926, 0.949], "by_temperature_w_per_m_k": {"100 K": 0.429, "150 K": 0.625, "200 K": 0.769, "250 K": 0.873, "300 K": 0.95, "400 K": 1.05, "500 K": 1.1, "600 K": 1.14}}, "dielectric_response": {"method": "Perturbation theory in r²SCAN+rVV10 by our DFT code, on a shifted 2×2×2 mesh, with the ions' part from the harmonic modes at Γ. One soft mode can dominate that part in a cell.", "known_error": "These weren't themselves checked against measurements. In 356 oxide cells both constants were a median 2% above those of a method in VASP, whose static constant erred by about 25% against measured oxides. That one was 1.6 to 1.8 times too high for five of nine films with much La or Zr, and only 0.4 to 0.6 of the four highest measured constants, those of Nb₂O₅, SrTa₂O₆, LaLuO₃ and a bismuth borate.", "electronic_dielectric_constant": 5.26, "static_dielectric_constant": 30.6, "mean_born_charges_e": {"Nb": 6.23, "O": -2.62, "Pb": 3.27, "Ti": 5.26}}, "run_times": ["r²SCAN+rVV10 relaxation, perturbation theory with a field and Allen–Feldman sums in our DFT code (97 atoms): 666 s on 16 vCPUs (AMD EPYC)."]}